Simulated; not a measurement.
{"formula": "YAgPd6O8", "space_group": "Pm-3", "property": "orbital make-up of the electronic states", "method": {"name": "r²SCAN, with Löwdin's projections of the states", "program": "our DFT code", "known_error": "In our tests on 61 crystals, our DFT code and VASP agreed within 0.05 eV on a centre and 1 point on a share nine times in ten, but another choice of orbitals often changes a share by 10 to 60% of itself, and typically moves a centre by 0.1 eV, or by 0.3 for an early metal's d and 0.7 for a metal's p."}, "notes": ["Our DFT code projects the states on free atoms' orbitals, made orthogonal by Löwdin's method, and our own script averages over energy, so counts and shares are approximate.", "A shell's centre is the mean energy of the middle 80% of its filled states, over all its element's atoms, and its marks are the means around their 10% and 90% points. Its count includes its share of the bonds, so a formally empty shell has one too.", "What a shell has below the lowest energy that is counted, as in the 2s bands of N, O and F, is left out, so its count can be short.", "Energies are from the Fermi level, and states are counted down to −12 eV. A shell may have gaps between its marks, so its centre is a mean and needn't be a level. Weight in a distant band can pull a mark far out, and the centre too.", "Densities of states are of both spins, and are converged to about 5%, except beside narrow peaks and in dips. Those at the Fermi level are averaged over about 0.1 eV, so beside a steep edge they take in its tail.", "The rest of the states lies in shells that aren't named, such as most elements' outer s, or in no orbital, as between the atoms. Most metals' empty p shells aren't projected on, so their neighbours' counts and shares take in part of that weight.", "The d shell of Y is wide enough to take in part of the neighbours' states, so its weight in the filled states and at the Fermi level can be too high.", "The remaining notes are on the crystal's structure and ground state.", "r²SCAN puts Cu's and Ag's filled d levels too high, so such a compound's gap is typically 0.8 to 1.5 eV too narrow, and can close."], "values": {"filled_shells": {"Ag 4d": {"electrons_per_atom": 9.9, "centre_eV": -2.54, "lower_mark_eV": -4.5, "upper_mark_eV": -1.5}, "Y 4d": {"electrons_per_atom": 1.2, "centre_eV": -4.79, "lower_mark_eV": -7.2, "upper_mark_eV": -1.6}, "Pd 4d": {"electrons_per_atom": 8.6, "centre_eV": -3.03, "lower_mark_eV": -6.5, "upper_mark_eV": -1.1}, "O 2p": {"electrons_per_atom": 4.9, "centre_eV": -4.91, "lower_mark_eV": -7.1, "upper_mark_eV": -1.5}}, "states_at_the_fermi_level_per_eV_per_atom": 0.16, "mean_states_per_eV_per_atom_in_ranges_from_the_fermi_level": {"−1.5 to 0 eV": 0.62, "−0.3 to 0 eV": 0.22, "0 to 0.3 eV": 0.11, "0 to 1.5 eV": 0.26}, "shares_at_the_fermi_level_percent": {"Pd 4d": 74, "O 2p": 19, "the rest": 7}, "states_at_the_fermi_level_per_eV_per_atom_of_its_element": {"Ag 4d": 0.005, "Y 4d": 0.003, "Pd 4d": 0.31, "O 2p": 0.058}}, "structure": {"cell": {"a": 5.776}, "sites": [["Ag", "1a", 0, 0, 0], ["Y", "1b", 0.5, 0.5, 0.5], ["Pd", "6f", 0.2494, 0, 0.5], ["O", "8i", 0.2615, 0.2615, 0.2615]], "relaxed_in": "r²SCAN", "starting_structure": "a calculated one, made by putting other elements into a structure from the Materials Project or the Crystallography Open Database and relaxing it with the learned potential PET-OMat"}, "ground_state": {"method": "r²SCAN", "program": "our DFT code", "energy_above_hull_meV_per_atom": 18, "magnetic_order": "none"}, "notes_on_the_results": {"notes": ["Within 1.5 eV of the Fermi level the density of states, per eV and atom and averaged over about 0.1 eV, is highest (1.69) at the lower end of that range. Within 1.5 eV of the Fermi level it is lowest (0.090) at +0.20 eV."]}, "run_times": {"this_property": ["Our DFT code, r²SCAN single point with density of states (16 atoms, 6×6×6 k-mesh, 12×12×12 k-mesh for the density of states): 17 s on 16 vCPUs (AMD EPYC)."]}}